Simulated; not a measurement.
{"formula": "Pd4Au5", "space_group": "Immm", "property": "Bader charges", "method": {"name": "r²SCAN, with Bader's analysis of the density", "program": "our DFT code", "known_error": "In our tests on over 100 crystals, our DFT code's and VASP's mean charges of an element differed by 0.01 e in the median, and by about 0.3 e at most, in perchlorates, where our DFT code's match a calculation with all the electrons."}, "notes": ["Sites are numbered by element in the order of the structure's list, and are given only where an element's atoms differ by 0.05 e or more.", "A Bader charge is not an oxidation state: in a salt it's usually smaller, and in an alloy it also counts how the atoms share the space.", "Our own script averages the atoms' charges, and gives any maximum of the density on a bond between two like atoms of a non-metal or metalloid to those atoms.", "Electrons between the atoms, as in an electride, count as an atom's unless the density has a maximum there.", "The values leave out spin–orbit coupling."], "caution": "The crystal's structure or ground state is in some doubt; see the notes after the results.", "values": {"mean_charges_e": {"Pd": 0.06, "Au": -0.05}, "charges_of_unlike_sites_e": {"Au1": -0.08, "Au2": -0.02, "Au3": -0.06}, "mean_basin_volumes_Å3": {"Pd": 15.2, "Au": 17.2}}, "structure": {"cell": {"a": 2.873, "b": 8.562, "c": 11.944}, "sites": [["Pd", "8l", 0, 0.3323, 0.3329], ["Au", "2a", 0, 0, 0], ["Au", "4g", 0, 0.3311, 0], ["Au", "4i", 0, 0, 0.3278]], "relaxed_in": "r²SCAN", "starting_structure": "a calculated one from the Alexandria database"}, "ground_state": {"method": "r²SCAN", "program": "our DFT code", "energy_above_hull_meV_per_atom": 22, "magnetic_order": "none"}, "notes_on_the_results": {"notes": ["The remaining notes are on the crystal's structure and ground state.", "Another structure of this formula, one from OQMD in space group I4/mmm, lies 13 meV per atom below the crystal."]}, "run_times": {"this_property": ["Our DFT code, r²SCAN single point with Bader charges (9 atoms, 576 k-points): 36 s on 4 vCPUs (Intel Xeon)."]}}